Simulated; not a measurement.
{"series": "Responses to fields and strains: ZrO2 with n La on cation sites and n H on anion sites, in a cell of 32 formula units, stress-free", "what_changes": "the number n", "about": "These values are gathered from the members' own records, and the series may have further members that aren't given here. A pair of members is compared in the methods that have both. The methods disagree on it if two put it in opposite orders, each by more than any stated margin, and it's otherwise too close to tell if one is within that margin. Signs are counted likewise. A percentage is null where the mean size is within the margin. Agreement between methods doesn't show that they're right.", "quantities": [{"quantity": "the polar phase's mean static permittivity", "methods_and_checks": ["DFT, for one domain at 0 K, from structures that the learned potential PET-MAD proposed. Each functional has its own relaxations. Against measurements, the static permittivity of stress-free cells in r²SCAN+rVV10 had errors of −31 to +145% (8 values) in HfO2 and its alloys and −11 to +27% (6 values) in ZrO2 and its alloys."], "members": [{"member": "n = 0 (Zr32O64)", "r²SCAN+rVV10": 25.0, "r²SCAN": 25.8, "PBEsol": 26.4, "LDA": 24.5, "HSE06": 24.8}, {"member": "n = 1 (Zr31LaO63H)", "r²SCAN+rVV10": 25.1, "r²SCAN": 26.0, "PBEsol": 26.5, "LDA": 24.7, "HSE06": 24.9}, {"member": "n = 2 (Zr30La2O62H2)", "r²SCAN+rVV10": 25.2, "r²SCAN": 26.0, "PBEsol": 26.5, "LDA": 24.7, "HSE06": 25.1}], "agreement": {"margin": 0.2, "all methods": {"on_each_member's_sign": {"agree": 3, "disagree": 0}, "on_each_pair's_order": {"agree": 0, "disagree": 0, "too_close_to_tell": 3}}, "r²SCAN against r²SCAN+rVV10": {"on_each_member's_sign": {"agree": 3, "disagree": 0}, "on_each_pair's_order": {"agree": 0, "disagree": 0, "too_close_to_tell": 3}, "mean_difference": 0.833, "mean_absolute_difference_as_percent_of_the_mean_size": 3.3, "mean_absolute_difference_in_changes_between_members_as_percent_of_their_mean_size": null}, "PBEsol against r²SCAN+rVV10": {"on_each_member's_sign": {"agree": 3, "disagree": 0}, "on_each_pair's_order": {"agree": 0, "disagree": 0, "too_close_to_tell": 3}, "mean_difference": 1.37, "mean_absolute_difference_as_percent_of_the_mean_size": 5.4, "mean_absolute_difference_in_changes_between_members_as_percent_of_their_mean_size": null}, "LDA against r²SCAN+rVV10": {"on_each_member's_sign": {"agree": 3, "disagree": 0}, "on_each_pair's_order": {"agree": 0, "disagree": 0, "too_close_to_tell": 3}, "mean_difference": -0.467, "mean_absolute_difference_as_percent_of_the_mean_size": 1.9, "mean_absolute_difference_in_changes_between_members_as_percent_of_their_mean_size": null}, "HSE06 against r²SCAN+rVV10": {"on_each_member's_sign": {"agree": 3, "disagree": 0}, "on_each_pair's_order": {"agree": 0, "disagree": 0, "too_close_to_tell": 3}, "mean_difference": -0.167, "mean_absolute_difference_as_percent_of_the_mean_size": 0.7, "mean_absolute_difference_in_changes_between_members_as_percent_of_their_mean_size": null}}}, {"quantity": "the polar phase's e33, in C/m²", "methods_and_checks": ["DFT, for one domain at 0 K, from structures that the learned potential PET-MAD proposed. Each functional has its own relaxations. Signs are for an axis along the polarisation, as counted from the fluorite structure. This quantity wasn't checked against measurements in HfO2 or ZrO2."], "members": [{"member": "n = 0 (Zr32O64)", "r²SCAN+rVV10": -1.66, "r²SCAN": -1.48, "PBEsol": -1.56, "LDA": -1.78, "HSE06": -1.41}, {"member": "n = 1 (Zr31LaO63H)", "r²SCAN+rVV10": -1.66, "r²SCAN": -1.48, "PBEsol": -1.56, "LDA": -1.78, "HSE06": -1.4}, {"member": "n = 2 (Zr30La2O62H2)", "r²SCAN+rVV10": -1.67, "r²SCAN": -1.48, "PBEsol": -1.56, "LDA": -1.78, "HSE06": -1.4}], "agreement": {"margin": 0.015, "all methods": {"on_each_member's_sign": {"agree": 3, "disagree": 0}, "on_each_pair's_order": {"agree": 0, "disagree": 0, "too_close_to_tell": 3}}, "r²SCAN against r²SCAN+rVV10": {"on_each_member's_sign": {"agree": 3, "disagree": 0}, "on_each_pair's_order": {"agree": 0, "disagree": 0, "too_close_to_tell": 3}, "mean_difference": 0.183, "mean_absolute_difference_as_percent_of_the_mean_size": 11.0, "mean_absolute_difference_in_changes_between_members_as_percent_of_their_mean_size": null}, "PBEsol against r²SCAN+rVV10": {"on_each_member's_sign": {"agree": 3, "disagree": 0}, "on_each_pair's_order": {"agree": 0, "disagree": 0, "too_close_to_tell": 3}, "mean_difference": 0.103, "mean_absolute_difference_as_percent_of_the_mean_size": 6.2, "mean_absolute_difference_in_changes_between_members_as_percent_of_their_mean_size": null}, "LDA against r²SCAN+rVV10": {"on_each_member's_sign": {"agree": 3, "disagree": 0}, "on_each_pair's_order": {"agree": 0, "disagree": 0, "too_close_to_tell": 3}, "mean_difference": -0.117, "mean_absolute_difference_as_percent_of_the_mean_size": 7.0, "mean_absolute_difference_in_changes_between_members_as_percent_of_their_mean_size": null}, "HSE06 against r²SCAN+rVV10": {"on_each_member's_sign": {"agree": 3, "disagree": 0}, "on_each_pair's_order": {"agree": 0, "disagree": 0, "too_close_to_tell": 3}, "mean_difference": 0.26, "mean_absolute_difference_as_percent_of_the_mean_size": 15.6, "mean_absolute_difference_in_changes_between_members_as_percent_of_their_mean_size": null}}}, {"quantity": "the polar phase's d33 with its plane clamped, in pm/V", "methods_and_checks": ["DFT, for one domain at 0 K, from structures that the learned potential PET-MAD proposed. Each functional has its own relaxations. Signs are for an axis along the polarisation, as counted from the fluorite structure. This quantity wasn't checked against measurements in HfO2 or ZrO2."], "members": [{"member": "n = 0 (Zr32O64)", "r²SCAN+rVV10": -4.43, "r²SCAN": -3.9, "PBEsol": -4.29, "LDA": -4.76, "HSE06": -3.56}, {"member": "n = 1 (Zr31LaO63H)", "r²SCAN+rVV10": -4.59, "r²SCAN": -4.03, "PBEsol": -4.42, "LDA": -4.91, "HSE06": -3.66}, {"member": "n = 2 (Zr30La2O62H2)", "r²SCAN+rVV10": -4.84, "r²SCAN": -4.24, "PBEsol": -4.62, "LDA": -5.14, "HSE06": -3.84}], "agreement": {"margin": 0.05, "all methods": {"on_each_member's_sign": {"agree": 3, "disagree": 0}, "on_each_pair's_order": {"agree": 3, "disagree": 0}}, "r²SCAN against r²SCAN+rVV10": {"on_each_member's_sign": {"agree": 3, "disagree": 0}, "on_each_pair's_order": {"agree": 3, "disagree": 0}, "mean_difference": 0.563, "mean_absolute_difference_as_percent_of_the_mean_size": 12.2, "mean_absolute_difference_in_changes_between_members_as_percent_of_their_mean_size": 17.1}, "PBEsol against r²SCAN+rVV10": {"on_each_member's_sign": {"agree": 3, "disagree": 0}, "on_each_pair's_order": {"agree": 3, "disagree": 0}, "mean_difference": 0.177, "mean_absolute_difference_as_percent_of_the_mean_size": 3.8, "mean_absolute_difference_in_changes_between_members_as_percent_of_their_mean_size": 19.5}, "LDA against r²SCAN+rVV10": {"on_each_member's_sign": {"agree": 3, "disagree": 0}, "on_each_pair's_order": {"agree": 3, "disagree": 0}, "mean_difference": -0.317, "mean_absolute_difference_as_percent_of_the_mean_size": 6.9, "mean_absolute_difference_in_changes_between_members_as_percent_of_their_mean_size": 7.3}, "HSE06 against r²SCAN+rVV10": {"on_each_member's_sign": {"agree": 3, "disagree": 0}, "on_each_pair's_order": {"agree": 3, "disagree": 0}, "mean_difference": 0.933, "mean_absolute_difference_as_percent_of_the_mean_size": 20.2, "mean_absolute_difference_in_changes_between_members_as_percent_of_their_mean_size": 31.7}}}, {"quantity": "the tetragonal phase's mean static permittivity", "methods_and_checks": ["DFT, for one domain at 0 K, from structures that the learned potential PET-MAD proposed. Each functional has its own relaxations. Against measurements, the static permittivity of stress-free cells in r²SCAN+rVV10 had errors of −31 to +145% (8 values) in HfO2 and its alloys and −11 to +27% (6 values) in ZrO2 and its alloys."], "members": [{"member": "n = 0 (Zr32O64)", "r²SCAN+rVV10": 48.7, "r²SCAN": 56.8, "PBEsol": 51.5, "LDA": 40.2, "HSE06": 52.3}, {"member": "n = 1 (Zr31LaO63H)", "r²SCAN+rVV10": 57.5, "r²SCAN": 85.9, "PBEsol": 58.3, "LDA": 42.5, "HSE06": 272.6}, {"member": "n = 2 (Zr30La2O62H2)", "r²SCAN+rVV10": 50.1, "r²SCAN": 62.4, "PBEsol": 52.8, "LDA": 40.0, "HSE06": 58.0}], "agreement": {"margin": 0.4, "all methods": {"on_each_member's_sign": {"agree": 3, "disagree": 0}, "on_each_pair's_order": {"agree": 2, "disagree": 0, "too_close_to_tell": 1}}, "r²SCAN against r²SCAN+rVV10": {"on_each_member's_sign": {"agree": 3, "disagree": 0}, "on_each_pair's_order": {"agree": 3, "disagree": 0}, "mean_difference": 16.3, "mean_absolute_difference_as_percent_of_the_mean_size": 31.2, "mean_absolute_difference_in_changes_between_members_as_percent_of_their_mean_size": 230.7}, "PBEsol against r²SCAN+rVV10": {"on_each_member's_sign": {"agree": 3, "disagree": 0}, "on_each_pair's_order": {"agree": 3, "disagree": 0}, "mean_difference": 2.1, "mean_absolute_difference_as_percent_of_the_mean_size": 4.0, "mean_absolute_difference_in_changes_between_members_as_percent_of_their_mean_size": 22.7}, "LDA against r²SCAN+rVV10": {"on_each_member's_sign": {"agree": 3, "disagree": 0}, "on_each_pair's_order": {"agree": 2, "disagree": 0, "too_close_to_tell": 1}, "mean_difference": -11.2, "mean_absolute_difference_as_percent_of_the_mean_size": 21.5, "mean_absolute_difference_in_changes_between_members_as_percent_of_their_mean_size": 73.9}, "HSE06 against r²SCAN+rVV10": {"on_each_member's_sign": {"agree": 3, "disagree": 0}, "on_each_pair's_order": {"agree": 3, "disagree": 0}, "mean_difference": 75.5, "mean_absolute_difference_as_percent_of_the_mean_size": 145.0, "mean_absolute_difference_in_changes_between_members_as_percent_of_their_mean_size": 2403.4}}}, {"quantity": "the monoclinic phase's mean static permittivity", "methods_and_checks": ["DFT, for one domain at 0 K, from structures that the learned potential PET-MAD proposed. Each functional has its own relaxations. Against measurements, the static permittivity of stress-free cells in r²SCAN+rVV10 had errors of −31 to +145% (8 values) in HfO2 and its alloys and −11 to +27% (6 values) in ZrO2 and its alloys."], "members": [{"member": "n = 0 (Zr32O64)", "r²SCAN+rVV10": 19.8, "r²SCAN": 20.1, "PBEsol": 20.6, "LDA": 19.5, "HSE06": 19.2}, {"member": "n = 1 (Zr31LaO63H)", "r²SCAN+rVV10": 20.1, "r²SCAN": 20.5, "PBEsol": 20.9, "LDA": 19.8, "HSE06": 19.6}, {"member": "n = 2 (Zr30La2O62H2)", "r²SCAN+rVV10": 20.5, "r²SCAN": 20.9, "PBEsol": 21.3, "LDA": 20.0, "HSE06": 20.0}], "agreement": {"margin": 0.2, "all methods": {"on_each_member's_sign": {"agree": 3, "disagree": 0}, "on_each_pair's_order": {"agree": 2, "disagree": 0, "too_close_to_tell": 1}}, "r²SCAN against r²SCAN+rVV10": {"on_each_member's_sign": {"agree": 3, "disagree": 0}, "on_each_pair's_order": {"agree": 3, "disagree": 0}, "mean_difference": 0.367, "mean_absolute_difference_as_percent_of_the_mean_size": 1.8, "mean_absolute_difference_in_changes_between_members_as_percent_of_their_mean_size": 14.3}, "PBEsol against r²SCAN+rVV10": {"on_each_member's_sign": {"agree": 3, "disagree": 0}, "on_each_pair's_order": {"agree": 3, "disagree": 0}, "mean_difference": 0.8, "mean_absolute_difference_as_percent_of_the_mean_size": 4.0, "mean_absolute_difference_in_changes_between_members_as_percent_of_their_mean_size": 0.0}, "LDA against r²SCAN+rVV10": {"on_each_member's_sign": {"agree": 3, "disagree": 0}, "on_each_pair's_order": {"agree": 2, "disagree": 0, "too_close_to_tell": 1}, "mean_difference": -0.367, "mean_absolute_difference_as_percent_of_the_mean_size": 1.8, "mean_absolute_difference_in_changes_between_members_as_percent_of_their_mean_size": 28.6}, "HSE06 against r²SCAN+rVV10": {"on_each_member's_sign": {"agree": 3, "disagree": 0}, "on_each_pair's_order": {"agree": 3, "disagree": 0}, "mean_difference": -0.533, "mean_absolute_difference_as_percent_of_the_mean_size": 2.6, "mean_absolute_difference_in_changes_between_members_as_percent_of_their_mean_size": 14.3}}}]}